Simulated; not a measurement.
{"formula": "MnInTiSe3", "space_group": "P2_1/m", "property": "band gap and magnetic moments under pressure", "method": {"name": "r²SCAN, from cells of slightly less and more volume with the shape and atoms relaxed, at 0 K", "program": "dft", "known_error": "In our tests of r²SCAN on nine mostly stiff crystals without moments, the gap's dE/d ln V was on average 1.0 eV from the measured one and its dE/dP 7 meV per GPa, though a soft crystal's error per GPa can be many times that, and those tests say nothing of a magnet's slopes."}, "notes": ["The remaining notes are on the crystal's structure and ground state.", "r²SCAN can choose the wrong magnetic order, or give one to a crystal that really has none."], "caution": "The crystal's structure or ground state is in some doubt; see the notes after the results.", "values": {"gap_slope_with_pressure_meV_per_GPa": -109, "gap_slope_with_log_volume_eV": 2.99, "least_direct_gap_slope_with_log_volume_eV": 2.45, "log_moment_slope_with_log_volume": 0.21, "hydrostatic_bulk_modulus_GPa": 27.3}, "structure": {"cell": {"a": 3.824, "b": 10.267, "c": 7.362, "beta": 103.68}, "sites": [["Mn", "2e", 0.4971, 0.25, 0.9081], ["In", "2e", 0.7788, 0.25, 0.4859], ["Ti", "2a", 0, 0, 0], ["Se", "2e", 0.0904, 0.25, 0.1296], ["Se", "4f", 0.3709, 0.0388, 0.7497]], "relaxed_in": "r²SCAN", "starting_structure": "a calculated one from the Alexandria database"}, "ground_state": {"method": "r²SCAN", "program": "dft", "energy_above_hull_meV_per_atom": 86, "band_gap_eV": 0.33, "magnetic_order": "antiferromagnetic"}, "notes_on_the_results": {"notes": ["With 1% less and more volume (steps of 0.01 in ln V), and the shape and atoms relaxed, in the same magnetic order, the pressure changes by +0.28 and −0.26 GPa, which is a bulk modulus of 27.3 GPa. Each 1% of volume changes a by 0.23%, b by 0.13% and c by 0.63%, and the angles too.", "The r²SCAN gap changes by −31 meV when squeezed and by +29 meV when stretched, so dE/d ln V is 2.99 eV and dE/dP is −109.4 meV per GPa.", "The least direct gap changes by −24 meV when squeezed and by +25 meV when stretched, so its dE/d ln V is 2.45 eV and its dE/dP is −89.8 meV per GPa.", "The integral of the spin density's size, which is 0.91 μB per atom, changes by −0.22% when squeezed and by +0.21% when stretched, so d ln m/d ln V is 0.21.", "The remaining notes are on the crystal's structure and ground state.", "The crystal's relaxation began in space group Cmcm with 12 atoms in the primitive cell, and didn't keep that symmetry.", "Without a U, the gap in r²SCAN of a compound with moments on an open d shell can be several times too narrow."]}, "run_times": {"this_property": ["r²SCAN relaxation in a fixed cell, 7 runs (24 atoms, 72 k-points, spin-polarised): from 31 s (1 step) to 3.6 min (7 steps) on 16 vCPUs, summing to 13 min.", "r²SCAN single point with band energies, 3 runs (24 atoms, 72 k-points, bands at 73 k-points, spin-polarised): 54 to 56 s each on 16 vCPUs (AMD EPYC), summing to 2.8 min.", "Together these used 4.1 vCPU-hours."]}}